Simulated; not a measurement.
{"formula": "CsNiPdF5", "space_group": "Imma", "property": "altermagnetism and spin splitting", "method": {"name": "r²SCAN+U (U = 2.4 eV on Ni)", "program": "dft", "known_error": "Its classing of a given order agreed with a second analysis for all 137 antiferromagnets in our tests, and r²SCAN overstated the largest splitting by 40% in the one metal that we set against photoemission (Yang et al., arXiv:2405.12575)."}, "notes": ["A mean splitting is over a k-mesh with points where symmetry allows no splitting, which in our tests made it typically 5% too low, and can hide most of a small one.", "The remaining notes are on the crystal's structure and ground state.", "In our tests on five chlorides and bromides, the gap in r²SCAN with a U was up to 1.5 eV too narrow. We have tested no fluoride, whose gap may be several eV too narrow.", "r²SCAN+U can choose the wrong magnetic order, or give one to a crystal that really has none."], "structure": {"cell": {"a": 6.464, "b": 7.544, "c": 10.553}, "sites": [["Cs", "4e", 0, 0.25, 0.6179], ["Ni", "4a", 0, 0, 0], ["Pd", "4c", 0.25, 0.25, 0.25], ["F", "4e", 0, 0.25, 0.9308], ["F", "16j", 0.2291, 0.0638, 0.1196]], "relaxed_in": "r²SCAN+U (U = 2.4 eV on Ni)", "starting_structure": "a calculated one from the Materials Project"}, "values": {"is_altermagnet": true, "largest_spin_moment_within_a_sphere_μB": 1.74, "wave_type": "d", "mean_splitting_in_the_top_1_eV_of_filled_states_eV": 0.015, "mean_splitting_in_the_bottom_1_eV_of_empty_states_eV": 0.03, "largest_splitting_in_those_filled_states_eV": 0.179, "is_clearly_below_other_sorts_of_order": true, "best_other_order_less_best_altermagnet_meV_per_magnetic_atom": 1.0}, "ground_state": {"method": "r²SCAN+U", "program": "dft", "energy_above_hull_meV_per_atom": 0, "magnetic_order": "antiferromagnetic"}, "notes_on_the_results": {"notes": ["In the calculated order, spins are opposed in all of the Ni–Ni pairs at 3.77 Å. The real crystal's pattern can be another.", "It is an altermagnet, of d-wave type. No translation or inversion takes one spin's atoms to the other's, but a twofold rotation does. So the two spins' bands are split, with a sign that changes across two surfaces through Γ. Of the orders that were searched, the best that isn't an altermagnet lies 1 meV per Ni higher. That compares the best order of each sort on the structure and k-points of the search's rougher runs, and so leaves out what each gains by relaxing. An order that alternates from cell to cell is no altermagnet. For each of the 4 distinct ways to double the cell, the one that is most like this order was also run, with no atom moved from this order's own relaxed structure. The lowest of those, which alternates across the (101) planes, lies 1 meV per Ni higher. The energy that is given for the best other order counts the lowest of the doubled cells too.", "The splittings leave out spin–orbit coupling, and are between each band and the same band of the other spin at its k-point. The largest splitting found in the top 1 eV of the filled states is 0.18 eV, between −1.12 and −0.94 eV from the valence top, at the zone-boundary point k = (0, 0.5, 0.5). Bands are paired in order of energy, which understates a splitting where they cross. Here k is in the reciprocal axes of the conventional cell."]}, "run_times": {"this_property": ["r²SCAN+U single point, 5 runs (spin-polarised): from 15 s (16 atoms, 128 k-points) to 61 s (32 atoms, 64 k-points) on 16 vCPUs (AMD EPYC), summing to 3.1 min."]}}